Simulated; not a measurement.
{"formula": "Cu2BeSiS4", "space_group": "I-42m", "property": "point defect", "of": {"defect": "Li on Be's site"}, "method": {"name": "HSE06 supercell at one k-point, with the atoms held where r²SCAN left them after a search in PBEsol, and corrected for its size", "program": "VASP 6.6.1, with our DFT code for the band gap and the permittivities, and pydefect 0.10.1 for the correction"}, "notes": ["Charges from +1 to −1 were calculated, in a supercell of 48 atoms whose images lie 9.5 Å apart. There, at one mean-value k-point, away from Γ, VASP relaxed nine defect structures with PBEsol, and then, with r²SCAN, the best at each charge that the defect held. A relaxation stops, often at its first step in the second functional, once it is predicted to gain under 4 meV more in the first or 8 meV in the second, and that gain is counted. One that runs out of steps may have up to 50 meV left. The size correction (after Kumagai and Oba) uses a static permittivity of 8.3 to 8.8 by axis.", "Only the nearest neighbours are listed, so longer bonds may be left out.", "The remaining notes are on the crystal's structure and ground state.", "r²SCAN puts Cu's and Ag's filled d levels too high, so such a compound's gap is typically 0.6 to 1.1 eV too narrow, and can close."], "caution": "Some of these results are doubtful; see the notes after them.", "structure": {"cell": {"a": 5.005, "c": 10.596}, "sites": [["Cu", "4d", 0, 0.5, 0.25], ["Be", "2a", 0, 0, 0], ["Si", "2b", 0, 0, 0.5], ["S", "8i", 0.2493, 0.2493, 0.1158]], "relaxed_in": "r²SCAN", "starting_structure": "a calculated one, made by putting other elements into a structure from the Materials Project or the Crystallography Open Database and relaxing it with the learned potential PET-OMat"}, "values": {"host_band_gap_eV": 2.71, "stable_charges": [0, -1], "transition_levels": [{"charges": "0/-1", "above_valence_band_eV": null, "below_conduction_band_eV": null}]}, "ground_state": {"method": "r²SCAN", "program": "our DFT code", "energy_above_hull_meV_per_atom": 35, "magnetic_order": "none"}, "notes_on_the_results": {"notes": ["VASP then ran HSE06 on two of the defect's structures and on the perfect cell, with the atoms held. Those are the states that were stable in r²SCAN or might become so, and the hybrid hasn't tested any other charge. The valence-band top is the perfect cell's highest level, moved by r²SCAN's step from its k-point to the true top, and the gap of 2.7 eV is HSE06's by our DFT code.", "A carrier that is widely spread in r²SCAN isn't shown to be localised in the hybrid. In so small a cell its exchange with itself and the size correction then make its level too deep, so that isn't settled. In our tests such acceptors came out 0.15 to 0.35 eV deeper than measured.", "As the Fermi level rises through the gap, the defect's charge goes from 0 to −1. (0/−1) isn't settled, and came out 0.15 eV above the valence-band top and 2.56 eV below the conduction-band bottom. No positive state was found to be stable in the gap.", "Counting from the valence-band top, the study from r²SCAN's energies, in the same gap, has (0/−1) not settled.", "At a charge of −1, it has 4 S at 2.35 Å, where Be had 4 S at 2.15 Å. At a charge of 0, with one unpaired electron and 66% of the atoms' spin on four Cu and four S, it has 4 S at 2.35 Å, where Be had 4 S at 2.15 Å.", "HSE06 often makes so wide a gap too narrow, by a few tenths of an eV or, in the widest, by over 2 eV, so levels may lie further from one edge or both than is given, and one just inside the true gap may be missed.", "The remaining notes are on the crystal's structure and ground state.", "The crystal lies 35 meV per atom above another structure of this formula, one from our own calculations in space group I-4."], "on_the_method": {"known_error": "Only two deep acceptors' levels were checked, which were 0.06 and 0.13 eV deeper than measured."}}, "run_times": {"this_property": ["Our DFT code, r²SCAN single point (8 atoms, 75 k-points): 7 s on 4 vCPUs (AMD EPYC).", "Our DFT code, HSE06 single point with band energies (8 atoms, 75 k-points, bands at 4 k-points): 46 s on 16 vCPUs (AMD EPYC).", "Our DFT code, r²SCAN single point with band energies (8 atoms, 147 k-points, bands at 4 k-points): 11 s on 4 vCPUs (AMD EPYC).", "Our DFT code, r²SCAN DFPT Γ-point phonons, permittivity and Born charges with their ground state (8 atoms, 128 k-points, further k-points of its own for the field's response): 20 s on 16 vCPUs (AMD EPYC).", "pydefect, finite-size charge corrections, 14 runs: 2 to 3 s each on 4 vCPUs, summing to 34 s.", "Its runs, timed or not, include those on the perfect crystal, and the semilocal search for the defect's structures."]}}